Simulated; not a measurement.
{"formula": "GeSiSe3", "space_group": "C2/m", "property": "point defect", "of": {"defect": "interstitial Si"}, "method": {"name": "r²SCAN+rVV10 supercell at one k-point, searched from several starting structures in PBEsol, corrected for its size, and set against HSE06's band edges", "program": "VASP 6.6.1, with our DFT code for the band edges and the permittivity, and pydefect 0.10.1 for the correction"}, "notes": ["Charges from +4 to −2 were calculated, in a supercell of 50 atoms whose images lie 10.9 Å apart. There, at one mean-value k-point, away from Γ, VASP relaxed 26 defect structures with PBEsol, and then, with r²SCAN+rVV10, the best at each charge that the defect held. A relaxation stops, often at its first step in the second functional, once it is predicted to gain under 4 meV more in the first or 8 meV in the second, and that gain is counted. One that runs out of steps may have up to 50 meV left. The size correction (after Kumagai and Oba) uses a static permittivity of 7.3 to 11.8 by axis.", "Each charge's spin was chosen at a k-point that splits degenerate levels, and in PBEsol unless another came close there, so a higher one may be the true one. Only its likeliest places were calculated, so a lower one may have been missed. Only the nearest neighbours are listed, so longer bonds may be left out."], "caution": "Some of these results are doubtful; see the notes after them.", "values": {"stable_charges": null, "transition_levels": null, "formation_energy_with_fermi_level_at_valence_band_top_eV": null, "formation_energy_with_fermi_level_in_mid_gap_eV": null}, "structure": {"cell": {"a": 11.943, "b": 3.627, "c": 11.646, "beta": 91.08}, "sites": [["Ge", "4i", 0.101, 0, 0.1245], ["Si", "4i", 0.3911, 0, 0.296], ["Se", "4i", 0.1478, 0, 0.5868], ["Se", "4i", 0.312, 0, 0.1205], ["Se", "4i", 0.4155, 0, 0.7193]], "relaxed_in": "r²SCAN+rVV10", "starting_structure": "a calculated one from the Alexandria database"}, "ground_state": {"method": "r²SCAN+rVV10", "program": "our DFT code", "energy_above_hull_meV_per_atom": 63, "magnetic_order": "none"}, "notes_on_the_results": {"notes": ["The band edges are HSE06's, by our DFT code, 1.5 eV apart. Aligned by the mean electrostatic potential, HSE06's valence-band top lies 0.28 eV below r²SCAN+rVV10's, and its conduction-band bottom 0.21 eV above r²SCAN+rVV10's, whose gap is 1.05 eV with the supercell's settings. Unless it is said below, a deep level stays put while those edges move, so its depth changes by that edge's shift.", "The defect's levels aren't settled, since at a charge of +4 and −1 the whole cell rearranged. Started from the same rearrangement, the perfect supercell gains nothing that matters in PBEsol, so the rearrangement is the defect's own, and reaches too far for this cell.", "The study goes on without counting those runs of the defect, so none of the numbers below is settled. That leaves no calculated state at a charge of +4, though one there may be stable. It may lie far lower, so any formation energy below may be far too high, and any charge beyond those that were calculated is a guess. As the Fermi level rises through the gap, the defect's charge goes from +2 to 0, then −2. (+2/0) lies 0.17 eV above the valence-band top and 1.37 eV below the conduction-band bottom. It takes more than one electron at once (negative U), and there the charge +1 lies 0.64 eV higher. (0/−2) lies 0.95 eV above the valence-band top and 0.59 eV below the conduction-band bottom. It takes more than one electron at once (negative U), and there the charge −1 lies 0.15 eV higher.", "At a charge of +2, it has 6 Se at 2.76 to 2.83 Å and 2 Si at 2.95 Å. At a charge of 0, it has 2 Se at 2.13 to 2.57 Å and 2 Si at 2.32 Å, and one Se atom has moved 1.3 Å away from it. At a charge of −2, it has 2 Se at 2.35 Å, 2 Si at 2.41 Å and 1 Ge at 2.53 Å, and one Se atom has moved 1.0 Å away from it.", "Formation energy, not settled: 2.73 eV with the Fermi level in mid-gap (2.39 eV at the valence-band top and 1.55 eV at the conduction-band bottom), under the conditions of growth that favour the defect most, with a chemical potential, counted from the element at 0 K, of −0.54 eV for Si, in equilibrium with elemental Ge, solid GeSe from Alexandria and solid SiSe₂ (structure by analogy). Under the conditions that favour it least, it costs 0.13 eV more. These energies put the crystal 63 meV per atom above its competing phases of other formulas, so it is taken as level with them, which narrows the chemical potentials' range or fixes them.", "At a charge of −2 the defect can capture a hole from the valence-band top, which frees 0.80 eV. Its luminescence isn't settled, since its levels aren't, so these numbers are only for information. The atoms then move, by 5.2 amu^½ Å in mass-weighted distance, and give 0.28 eV to phonons, so the emission peaks at 0.53 eV. Of that relaxation, 0.03 eV is the correction for the cell's size, mostly for the ions' polarisation beyond it. The motion and its forces are only those within the cell. By the forces that set off that motion, the phonons' mean energy is 23 meV, and so the Huang–Rhys factor is 12. That makes the band 0.19 eV wide at half its height in the cold, and 0.29 eV at 300 K. The two states' parabolas cross 0.25 eV up, which is the classical barrier to capture without light. Any error in HSE06's gap passes into these energies. This capture is at the level (−1/−2), 0.80 eV above the valence-band top and 0.74 eV below the conduction-band bottom. That isn't among the levels above, since the state at a charge of −1 misses being stable by 0.15 eV where it comes nearest. In that state, with one unpaired electron and 64% of the atoms' spin on two Si and three Se, it has 2 Se at 2.31 Å, 2 Si at 2.46 Å and 1 Ge at 2.52 Å, and 2 Se atoms have moved 0.7 to 0.9 Å away from it.", "At a charge of +4, +2, 0, −1 and −2 at least one starting structure didn't settle, or rearranged the whole cell, and is left out. That near the valence-band top, and at so high a charge, (+2/0) may not lie in the gap at all, given the error of the correction for the cell's size.", "These further numbers aren't settled. States at a charge of +4 and −1 aren't counted, since the whole cell rearranged. If they are counted, then by r²SCAN+rVV10's own states, at +4, +2, +1, 0, −1 and −2, (+4/0) lies 0.25 eV above the valence-band top, (0/−1) lies 0.72 eV below the conduction-band bottom and (−1/−2) lies 0.45 eV below the conduction-band bottom.", "The remaining notes are on the crystal's structure and ground state.", "At its size, the gap in r²SCAN+rVV10 is typically 20 to 40% too narrow, by our tests, and can be under half the real one."], "on_the_method": {"known_error": "This sort of defect wasn't checked systematically, but donors' levels deeper than 0.1 eV were 0.4 eV from measured ones on average, and anion vacancies' 0.6 eV; formation energies were 0.5 eV off for Schottky and Frenkel pairs, nearly all in halides, and a like calculation of neutral oxygen vacancies was 0.8 eV off."}}, "run_times": {"this_property": ["Our DFT code, r²SCAN single point, 2 runs (10 atoms): 9 s (48 k-points) and 18 s (160 k-points) on 4 vCPUs (Intel Xeon 6975P-C).", "Our DFT code, r²SCAN single point with band energies, 3 runs (10 atoms, 48 k-points): from 9 s (bands at 10 k-points) to 17 s (bands at 31 k-points) on 4 vCPUs (Intel Xeon), summing to 42 s.", "Our DFT code, HSE06 single point with band energies (10 atoms, 96 k-points, bands at 2 k-points): 35 min on 16 vCPUs (AMD EPYC).", "Our DFT code, r²SCAN single point with band energies (10 atoms, 96 k-points, bands at 4 k-points): 15 s on 4 vCPUs (AMD EPYC).", "Our DFT code, r²SCAN DFPT Γ-point phonons, permittivity and Born charges with their ground state (10 atoms, 96 k-points, 324-point k-mesh for the density and further k-points of its own for the field's response): 1.9 min on 16 vCPUs (AMD EPYC).", "pydefect, finite-size charge corrections, 31 runs: 2 to 4 s each on 4 vCPUs, summing to 76 s.", "Its runs, timed or not, include those on the perfect crystal, and any on an element, but not those behind its hull of competing phases."]}}